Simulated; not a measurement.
{"formula": "TaV5C6", "space_group": "C2/m", "property": "electric field gradients and quadrupole couplings", "method": {"name": "r²SCAN", "program": "dft", "known_error": "In our tests on 74 crystals, none a known magnet or with a U, 83 quadrupole couplings lay typically 10% from the measured ones, but small ones can be far off, and in four salts with nearly degenerate d orbitals Fe's Mössbauer splittings were mostly 1.6 to 3 times too large."}, "notes": ["The gradients are for atoms at rest. Vzz is the tensor's principal value of largest size. A coupling is the size of eQVzz/h, for the isotope's tabulated quadrupole moment Q (Stone, IAEA, INDC(NDS)-0833, 2021). A site's number counts its element's sites in the structure's order.", "Spin–orbit coupling is left out, which can move the gradients at and beside Ta. In our tests it moved some heavy elements' by next to nothing, and Bi's in Bi₂Se₃ by over half.", "The gradients are those of the magnetic state, whose order, uneven filling of the orbitals or slight distortion can give a site a gradient or an asymmetry that the structure's symmetry forbids. Where it makes a site's atoms differ, the largest is given. An NQR line leaves out the hyperfine field of that order, which would split it."], "caution": "Some of these results are doubtful; see the notes after them.", "structure": {"cell": {"a": 5.16, "b": 8.943, "c": 5.154, "beta": 109.47}, "sites": [["Ta", "2a", 0, 0, 0], ["V", "2d", 0, 0.5, 0.5], ["V", "4g", 0, 0.3332, 0], ["V", "4h", 0, 0.1693, 0.5], ["C", "4i", 0.2564, 0, 0.7468], ["C", "8j", 0.2447, 0.3301, 0.7441]], "relaxed_in": "r²SCAN", "starting_structure": "a calculated one from the Alexandria database"}, "values": {"sites": {"Ta": {"Vzz_1e21_V_per_m2": -1.34, "asymmetry": 0.23, "isotope": "181Ta", "quadrupole_coupling_size_MHz": 103, "highest_NQR_line_MHz": 21.9}, "V1": {"Vzz_1e21_V_per_m2": 0.9, "asymmetry": 0.45, "Vzz_axis": "along b", "isotope": "51V", "quadrupole_coupling_size_MHz": 1.14, "highest_NQR_line_MHz": 0.239}, "V2": {"Vzz_1e21_V_per_m2": 0.6, "asymmetry": 0.26, "Vzz_axis": "at 49° to its shortest bond (to C)", "isotope": "51V", "quadrupole_coupling_size_MHz": 0.748, "highest_NQR_line_MHz": 0.159}, "V3": {"Vzz_1e21_V_per_m2": 0.52, "asymmetry": 0.32, "Vzz_axis": "at 65° to its shortest bond (to C)", "isotope": "51V", "quadrupole_coupling_size_MHz": 0.652, "highest_NQR_line_MHz": 0.138}, "C1": {"Vzz_1e21_V_per_m2": -0.59, "asymmetry": 0.08}, "C2": {"Vzz_1e21_V_per_m2": -0.56, "asymmetry": 0.11}}}, "ground_state": {"method": "r²SCAN", "program": "dft", "energy_above_hull_meV_per_atom": 84, "magnetic_order": "antiferromagnetic"}, "notes_on_the_results": {"notes": ["By Löwdin's projections, V1's d orbitals hold 3.75 electrons, and dxy + dx²−y² − (dxz + dyz)/2 − dz² is +0.02, with z along the axis of Vzz; V2's d orbitals hold 3.75 electrons, and dxy + dx²−y² − (dxz + dyz)/2 − dz² is +0.04, with z along the axis of Vzz; V3's d orbitals hold 3.75 electrons, and dxy + dx²−y² − (dxz + dyz)/2 − dz² is +0.01, with z along the axis of Vzz. These counts move charge from anions to cations, so they compare only between sites with like neighbours, and to about 0.03 electron. A positive imbalance makes Vzz more positive, but uneven p orbitals, which aren't counted, often outweigh it.", "At Ta, C1 and C2, a coarser mesh of k-points may change the gradient by up to a quarter, or by 0.04 × 10²¹ V/m² where it is small.", "The remaining notes are on the crystal's structure and ground state.", "DFT often gives a metal weak moments that the real one lacks, so this one's may not be real."]}, "run_times": {"this_property": ["r²SCAN single point with electric field gradients, 2 runs (24 atoms, spin-polarised): 3.3 min (420 k-points) and 7.3 min (880 k-points) on 16 vCPUs (AMD EPYC).", "r²SCAN single point (24 atoms, 450 k-points, spin-polarised): 4.5 min on 16 vCPUs (AMD EPYC).", "Together these used 4.0 vCPU-hours."]}}